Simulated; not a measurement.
{"formula": "VNi3", "space_group": "I4/mmm", "property": "relaxed structure and ground state", "method": {"name": "optB86b-vdW", "program": "VASP 6.6.1", "in_general": "The crystal is relaxed with density functional theory in VASP, a plane-wave PAW code, using optB86b-vdW, a nonlocal van der Waals functional, with spin. DFT starts from a learned potential's guess (PET-MAD or PET-OMat) where that lies near the starting structure, and from the starting structure too where the guess goes far. A few collinear magnetic orders are tried wherever a moment survives, and the relaxation keeps the starting symmetry unless such an order lowers it. All this is at 0 K, for perfectly ordered crystals, without zero-point energy, spin–orbit coupling or a Hubbard U. VASP gives the energies, forces and stresses, and our own optimiser moves the atoms and the cell, with the stress corrected for the finite cutoff."}, "values": {"volume_Å3_per_atom": 10.97, "density_g_per_cm3": 8.59, "formation_energy_eV_per_atom": -0.262, "band_gap_eV": 0.0, "magnetic_order": "none"}, "structure": {"cell": {"a": 3.503, "c": 7.155}, "sites": [["V", "2a", 0, 0, 0], ["Ni", "2b", 0, 0, 0.5], ["Ni", "4d", 0, 0.5, 0.25]], "relaxed_in": "optB86b-vdW", "starting_structure": "a measured one from the Crystallography Open Database", "before_relaxation": {"space_group": "I4/mmm", "cell": {"a": 3.54, "c": 7.22}, "sites": [["V", "2a", 0, 0, 0], ["Ni", "2b", 0, 0, 0.5], ["Ni", "4d", 0, 0.5, 0.25]]}}, "measured": ["Measured at an unlisted temperature: a = 3.540 Å and c = 7.220 Å (High Temp. Alloys: Theory Des., Conf. Proc., page 115, 1984; COD 1537762). The relaxed volume is 3.0% smaller."], "notes_on_the_results": {"notes": ["Relaxed VNi₃: space group I4/mmm, 4 atoms in the primitive cell, 10.97 Å³ per atom, 8.59 g/cm³", "Neighbours: V has 12 Ni (4 at 2.48 and 8 at 2.50 Å) [cuboctahedron]. Ni1 has 4 V at 2.48 Å and 8 Ni at 2.50 Å [cuboctahedron]. Ni2 has 8 Ni (4 at 2.48 and 4 at 2.50 Å) and 4 V at 2.50 Å [cuboctahedron]. The shortest V–V distance is 3.50 Å.", "Formation energy: −0.262 eV per atom, from bcc V (space group Im-3m) and ferromagnetic fcc Ni (space group Fm-3m).", "Magnetism: no moments. No lower state came from starting with parallel or opposed spins.", "Band gap (optB86b-vdW): none, so it is a metal. The density of states at the Fermi level, averaged over about 0.1 eV, is 0.62 per eV per atom."]}, "run_times": {"this_calculation": ["VASP, optB86b-vdW single point, 8 runs (light settings): from 24 s (4 atoms, 600 k-points) to 3.7 min (8 atoms, 300 k-points, spin-polarised) on 16 vCPUs (AMD EPYC), summing to 14 min.", "The learned potential PET-OMat, finite-difference Hessian to precondition DFT's relaxation, 2 runs (4 atoms): 6 to 8 s each on 4 vCPUs (AMD EPYC).", "VASP, optB86b-vdW relaxation, 2 runs (4 atoms): 2.0 min (432 k-points, 3 steps) and 8.3 min (15×15×15 k-mesh, 4 steps) on 16 vCPUs (AMD EPYC).", "VASP, optB86b-vdW single point with band energies (4 atoms, 972 k-points, bands at 307 k-points): 94 s on 16 vCPUs (AMD EPYC).", "Together these used 6.9 vCPU-hours."]}}